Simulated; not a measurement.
{"formula": "LaGdIn6", "space_group": "P4/mmm", "property": "electric field gradients and quadrupole couplings", "method": {"name": "r²SCAN", "program": "dft", "known_error": "In our tests on 74 crystals, none a known magnet or with a U, 83 quadrupole couplings lay typically 10% from the measured ones, but small ones can be far off, and in four salts with nearly degenerate d orbitals Fe's Mössbauer splittings were mostly 1.6 to 3 times too large."}, "notes": ["The gradients are for atoms at rest. Vzz is the tensor's principal value of largest size. A coupling is the size of eQVzz/h, for the isotope's tabulated quadrupole moment Q (Stone, IAEA, INDC(NDS)-0833, 2021). A site's number counts its element's sites in the structure's order.", "Spin–orbit coupling is left out, which can move the gradients at and beside Gd and In. In our tests it moved some heavy elements' by next to nothing, and Bi's in Bi₂Se₃ by over half.", "The gradient at Gd is less sure than the known error says: in our tests on three metals, Gd's was 0.4 to 1.6 times the measured one.", "The gradients are those of the magnetic state, whose order, uneven filling of the orbitals or slight distortion can give a site a gradient or an asymmetry that the structure's symmetry forbids. Where it makes a site's atoms differ, the largest is given. An NQR line leaves out the hyperfine field of that order, which would split it.", "The remaining notes are on the crystal's structure and ground state.", "r²SCAN can choose the wrong magnetic order in a metal."], "caution": "Some of these results are doubtful; see the notes after them.", "values": {"sites": {"La": {"Vzz_1e21_V_per_m2": 1.75, "asymmetry": 0.1, "isotope": "139La", "quadrupole_coupling_size_MHz": 8.74, "highest_NQR_line_MHz": 1.87}, "Gd": {"Vzz_1e21_V_per_m2": -2.33, "asymmetry": 0.1, "isotope": "155Gd", "quadrupole_coupling_size_MHz": 71.4, "highest_NQR_line_MHz": 35.8}, "In1": {"Vzz_1e21_V_per_m2": 11.9, "asymmetry": 0.01, "Vzz_axis": "along c", "isotope": "115In", "quadrupole_coupling_size_MHz": 222, "highest_NQR_line_MHz": 37.0}, "In2": {"Vzz_1e21_V_per_m2": 11.9, "asymmetry": 0.03, "Vzz_axis": "along c", "isotope": "115In", "quadrupole_coupling_size_MHz": 223, "highest_NQR_line_MHz": 37.1}, "In3": {"Vzz_1e21_V_per_m2": 12.2, "asymmetry": 0.0, "Vzz_axis": "at right angles to c", "isotope": "115In", "quadrupole_coupling_size_MHz": 227, "highest_NQR_line_MHz": 37.8}}}, "structure": {"cell": {"a": 4.705, "c": 9.384}, "sites": [["La", "1a", 0, 0, 0], ["Gd", "1b", 0, 0, 0.5], ["In", "1c", 0.5, 0.5, 0], ["In", "1d", 0.5, 0.5, 0.5], ["In", "4i", 0, 0.5, 0.2567]], "relaxed_in": "r²SCAN", "starting_structure": "a guess, made by putting other elements into another crystal's structure, and relaxing or resizing it with learned potentials"}, "ground_state": {"method": "r²SCAN", "program": "dft", "energy_above_hull_meV_per_atom": 6, "magnetic_order": "antiferromagnetic"}, "notes_on_the_results": {"notes": ["By Löwdin's projections, In1's p orbital along the axis of Vzz holds 0.54 electrons, and the two across it 0.68 each on average; In2's p orbital along the axis of Vzz holds 0.55 electrons, and the two across it 0.71 each on average; In3's p orbital along the axis of Vzz holds 0.54 electrons, and the two across it 0.70 each on average. These counts move charge from anions to cations, so they compare only between sites with like neighbours, and to about 0.03 electron. In our tests an imbalance of under 0.2 electron followed the gradient poorly.", "At La and Gd, a coarser mesh of k-points may change the gradient by up to a quarter, or by 0.04 × 10²¹ V/m² where it is small."]}, "run_times": {"this_property": ["r²SCAN single point with electric field gradients, 2 runs (16 atoms, spin-polarised): 40 s (224 k-points) and 57 s (450 k-points) on 16 vCPUs (Intel Xeon).", "r²SCAN single point (16 atoms, 216 k-points, spin-polarised): 60 s on 16 vCPUs (Intel Xeon).", "Together these used 42 vCPU-minutes."]}}